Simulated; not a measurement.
{"formula": "ZnBe2Te3", "space_group": "Cc", "property": "Seebeck coefficient against doping and temperature", "of": {"carriers": "holes"}, "method": {"name": "Boltzmann equation at a constant relaxation time, on r²SCAN's bands with spin–orbit coupling", "program": "The DFT code and BoltzTraP2 26.3.1"}, "notes": ["BoltzTraP2 interpolated the bands from 509 k-points that symmetry leaves distinct, and misses further points near the edges by about 1 meV.", "Each mass is that of one parabolic band with as many holes and the same conductivity or Seebeck coefficient.", "The values without an axis are for grains of all orientations side by side. In so low a symmetry the axes are the conductivity's principal ones, which are found anew at each doping and temperature.", "While one sign of carrier conducts, the coefficient depends on how the relaxation time changes with energy, and not on its length. The second set of values has scattering in proportion to the density of states, which in doped crystals missed measurements by more, nearly always falling short, and sometimes had the wrong sign.", "The highest power factor is sought among the dopings of 10¹⁷ to 10²¹ per cm³ that give the coefficient the carriers' own sign, and leave the Fermi level within 0.5 eV of the gap.", "Doping only moves the Fermi level in the static crystal's bands, which is crude at 10²¹ per cm³. Phonon drag and polarons are left out, and whether the crystal can be so doped or so heated isn't calculated.", "The remaining notes are on the crystal's structure and ground state.", "The gap in r²SCAN is typically 20 to 30% too narrow, by our tests.", "With spin–orbit coupling a gap in r²SCAN is usually too narrow, so it needn't be nearer the real one than the gap without."], "caution": "Some of these results are doubtful; see the notes after them.", "values": {"net_doping_per_cm3": [1e+18, 1e+19, 1e+20, 1e+21], "seebeck_coefficient_microvolt_per_K": {"300 K": [447, 255, 96, 29], "600 K": [545, 348, 168, 57], "900 K": [605, 408, 220, 82]}, "seebeck_coefficient_with_scattering_by_density_of_states_microvolt_per_K": {"300 K": [373, 192, 59, 8], "600 K": [479, 284, 113, 18], "900 K": [536, 340, 155, 31]}, "seebeck_coefficient_by_axis_microvolt_per_K": {"best conducting": {"300 K": [436, 247, 95, 29], "600 K": [540, 344, 166, 57], "900 K": [602, 405, 218, 82]}, "second": {"300 K": [451, 258, 97, 29], "600 K": [546, 350, 168, 57], "900 K": [606, 408, 220, 84]}, "third": {"300 K": [456, 262, 98, 29], "600 K": [549, 352, 169, 57], "900 K": [607, 409, 220, 81]}}, "conductivity_over_relaxation_time_1e18_per_ohm_m_s": {"300 K": [0.064, 0.63, 6.0, 45], "600 K": [0.059, 0.59, 5.7, 44], "900 K": [0.055, 0.55, 5.3, 43]}, "conductivity_over_relaxation_time_by_axis_1e18_per_ohm_m_s": {"best conducting": {"300 K": [0.072, 0.7, 6.3, 47], "600 K": [0.063, 0.63, 5.9, 46], "900 K": [0.058, 0.58, 5.6, 45]}, "second": {"300 K": [0.062, 0.62, 6.0, 45], "600 K": [0.059, 0.59, 5.7, 44], "900 K": [0.055, 0.55, 5.3, 43]}, "third": {"300 K": [0.057, 0.58, 5.7, 44], "600 K": [0.056, 0.56, 5.4, 43], "900 K": [0.053, 0.52, 5.1, 41]}}, "fermi_level_below_the_valence_band_top_eV": {"300 K": [-0.06, 0.0, 0.11, 0.41], "600 K": [-0.19, -0.07, 0.08, 0.4], "900 K": [-0.34, -0.16, 0.04, 0.38]}, "conductivity_mass_in_electron_masses": {"300 K": [0.44, 0.45, 0.47, 0.62], "600 K": [0.47, 0.48, 0.5, 0.64], "900 K": [0.51, 0.51, 0.53, 0.66]}, "seebeck_mass_in_electron_masses": {"300 K": [0.7, 0.71, 0.74, 0.97], "600 K": [0.75, 0.75, 0.77, 0.96], "900 K": [0.79, 0.79, 0.81, 0.96]}, "highest_power_factor_over_relaxation_time_1e10_W_per_m_K2_s": {"300 K": 5.8, "600 K": 17, "900 K": 31}, "doping_at_that_power_factor_per_cm3": {"300 K": 6e+19, "600 K": 2e+20, "900 K": 4e+20}, "seebeck_coefficient_at_that_power_factor_microvolt_per_K": {"300 K": 129, "600 K": 126, "900 K": 123}, "gap_of_these_bands_eV": 2.12}, "structure": {"cell": {"a": 7.108, "b": 12.336, "c": 7.1, "beta": 109.23}, "sites": [["Zn", "4a", 0, 0.0858, 0], ["Be", "4a", 0.0001, 0.4168, 0.0009], ["Be", "4a", 0.0013, 0.2538, 0.5014], ["Te", "4a", 0.1082, 0.4181, 0.3688], ["Te", "4a", 0.1328, 0.26, 0.8704], ["Te", "4a", 0.1368, 0.0931, 0.39]], "relaxed_in": "r²SCAN", "starting_structure": "a calculated one from the Alexandria database"}, "ground_state": {"method": "r²SCAN", "program": "dft", "energy_above_hull_meV_per_atom": 10, "magnetic_order": "none"}, "notes_on_the_results": {"notes": ["The bands have a gap of 2.12 eV, against a gap of 2.39 eV without spin–orbit coupling.", "Within 0.3 eV of their top, the valence bands have maxima at Γ (one valley) and at Γ (one valley, 0.02 eV lower)."], "on_the_method": {"known_error": "In our only tests with gaps over 1 eV in r²SCAN, on three oxides and TiCoSb, whose gaps reach 2.2 eV, it fell short of all 14 measured coefficients, typically by a third."}}, "run_times": {"this_property": ["r²SCAN+SOC single point with band energies, 4 runs (12 atoms, 36 k-points): from 19 s (bands at 5 k-points) to 2.9 min (bands at 260 k-points) on 16 vCPUs (AMD EPYC), summing to 6.3 min.", "BoltzTraP2, band interpolation and Boltzmann transport (12 atoms, 20 bands, 509 irreducible k-points): 39 s on 4 vCPUs (AMD EPYC).", "BoltzTraP2, band interpolation and search for valleys (12 atoms, 20 bands, 509 irreducible k-points): 26 s on 4 vCPUs (AMD EPYC).", "Together these used 1.8 vCPU-hours."]}}